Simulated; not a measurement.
{"formula": "Cu2Ga2TeSe3", "space_group": "C2", "property": "band gap", "method": {"name": "HSE06, without phonons or spin–orbit coupling, but for the values that name the coupling", "program": "dft", "known_error": "In our tests on 80 compounds of Cu or Ag, HSE06 missed the measured gap by 0.35 eV on average, and was usually too narrow."}, "notes": ["The change that spin–orbit coupling makes to the gap is from HSE06 made self-consistent with it."], "values": {"band_gap_eV": 1.29, "gap_type": "direct", "valence_top_at": "Γ", "conduction_bottom_at": "Γ", "least_direct_gap_eV": 1.29, "band_gap_with_spin_orbit_eV": 1.19, "least_direct_gap_with_spin_orbit_eV": 1.19}, "structure": {"cell": {"a": 12.649, "b": 5.708, "c": 5.725, "beta": 116.44}, "sites": [["Cu", "4c", 0.1316, 0, 0.8687], ["Ga", "4c", 0.1282, 0.5234, 0.3879], ["Te", "2a", 0, 0.2505, 0], ["Se", "2b", 0, 0.77, 0.5], ["Se", "4c", 0.2498, 0.2641, 0.7513]], "relaxed_in": "r²SCAN", "starting_structure": "a calculated one from the Open Quantum Materials Database"}, "ground_state": {"method": "r²SCAN", "program": "dft", "energy_above_hull_meV_per_atom": 14, "band_gap_eV": 0.57, "band_gap_with_spin_orbit_eV": 0.51, "magnetic_order": "none"}, "run_times": {"this_property": ["HSE06 single point, 2 runs (8 atoms): 13 s (16 k-points) and 50 s (75 k-points) on 16 vCPUs (AMD EPYC).", "HSE06+SOC single point (8 atoms, 16 k-points): 94 s on 16 vCPUs (Intel Xeon).", "Together these used 42 vCPU-minutes."]}}